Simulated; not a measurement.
{"material": "amorphous Al₅₈Si₃₀Ba₆Y₆ oxide", "family": "amorphous high-κ oxides", "design": {"base": "Al", "second": "Si", "second_percent": 30, "third": "Y", "third_percent": 6, "fourth": "Ba", "fourth_percent": 6, "nitrogen": 0}, "nominal_atomic_percent": {"Al": 22.14, "Ba": 2.29, "O": 61.83, "Si": 11.45, "Y": 2.29}, "method": "One cell of this glass, which learned potentials quenched from the melt and DFT then relaxed. One cell's values scatter about the glass's. Springs kept the hot anions from pairing. So fast a quench leaves more disorder than a real glass has, and the composition may really crystallise or unmix. VASP then calculated the cells in r²SCAN+rVV10 at one k-point, without spin. A cell counts as relaxed if no force is over 0.15 eV/Å. A learned potential proposes how the ions follow a strain or a field, and directions in which it slides are pinned. That can leave one cell's modulus a fifth too high. The moduli are Voigt's averages, an upper bound. Neighbours are counted within 1.32 times the cation's usual distance to its three nearest anions, and their means are over the cations. The mean bond length averages each kind of bond's median. The formation energy is from the elements' crystals and molecules, whose runs had their own cutoff and k-meshes, with no correction. The electrons' responses are plain r²SCAN's. The spectrum is of independent electrons on a finer mesh, with the empty bands raised by HSE06's shift. Tauc's line is fitted where α is 30,000 to 200,000 per cm, and no gap is given where it ends well below the cells' lowest transitions. The index is at 633 nm, from ε∞ in a finite field, with that spectrum's dispersion.", "check_against_measurements": {"summary": "Against measurements on dense films and bulk glasses of oxides and oxynitrides, this method's mean error, and its root-mean-square error in a change, were: density 1% low and 5% (45 cases); Young's modulus 18% low and 21% (29 cases); index 1% high and 3% (34 cases); dielectric constant κ 3% low and 37% (76 cases); Tauc gap 13% low and 23% (31 cases, and 1 with no value). Over amorphous materials of all sorts, they were 1% high and 2% for 50 bond lengths, and 1% high and 13% for 53 coordination numbers. No formation energy or thermal conductivity was compared.", "properties": {"density": {"bar": "met", "least_change_taken_as_resolved": "12%"}, "Young's modulus": {"bar": "missed, with an error in a change of 21% (23% among films), against a bar of 11% and 64% for predicting no change", "least_change_taken_as_resolved": "26%"}, "refractive index": {"bar": "missed, with an error in a change of 4.1% among films, against a bar of 3.5% and 19% for predicting no change", "least_change_taken_as_resolved": "7%"}, "dielectric constant κ": {"bar": "missed, with an error in a change of 37% (45% among films), against a bar of 15% and 90% for predicting no change", "least_change_taken_as_resolved": "57%"}, "Tauc gap": {"bar": "missed, with an error in a change of 23%, against a bar of 9% and 39% for predicting no change", "least_change_taken_as_resolved": "26%"}, "mean bond length": {"bar": "missed, with an error in a change of 2.7% among films, against a bar of 2% and 22% for predicting no change", "least_change_taken_as_resolved": "4%"}, "mean coordination number": {"bar": "missed, with an error in a change of 13% (15% among films), against a bar of 10% and 69% for predicting no change", "least_change_taken_as_resolved": "17%"}}}, "atoms_in_the_cell": {"Al": 22, "Ba": 2, "O": 62, "Si": 12, "Y": 2}, "density_g_per_cm3": 3.026, "youngs_modulus_gpa": 86.202, "mean_coordination": 4.632, "mean_bond_length_angstrom": 1.911, "formation_energy_ev_per_atom": -3.168, "static_dielectric_constant": 7.196, "refractive_index": 1.608, "tauc_gap_ev": 6.113, "bulk_modulus_gpa": 63.941, "shear_modulus_gpa": 33.796, "electronic_dielectric_constant": 2.548, "hse06_gap_between_levels_at_gamma_ev": 5.507, "failures": [], "structure_from_the_learned_potential": {"cubic_cell_side_angstrom": 10.949, "positions_angstrom": {"Al": [[7.959, 6.814, 7.619], [1.907, 8.065, 10.386], [7.656, 7.524, 0.158], [5.421, 4.973, 0.159], [7.291, 9.612, 2.789], [6.03, 9.104, 7.926], [6.95, 4.003, 2.337], [1.95, 9.707, 7.543], [9.994, 1.021, 10.42], [2.15, 10.891, 10.475], [0.0, 4.641, 0.538], [4.635, 5.024, 6.042], [10.111, 3.431, 3.628], [3.294, 4.91, 9.278], [2.6, 5.833, 1.242], [5.468, 7.75, 4.28], [10.022, 0.257, 2.776], [0.67, 7.523, 4.073], [4.567, 0.569, 3.111], [7.89, 1.411, 1.049], [4.446, 3.78, 3.248], [7.272, 5.146, 4.79]], "Ba": [[7.294, 1.528, 5.119], [1.823, 1.209, 4.834]], "O": [[7.363, 8.358, 7.102], [2.672, 6.707, 9.283], [4.653, 0.661, 4.888], [4.909, 7.598, 2.629], [3.605, 5.633, 7.363], [5.753, 10.524, 6.941], [0.236, 7.898, 9.918], [1.573, 6.194, 4.876], [2.238, 3.505, 9.216], [2.324, 9.596, 9.301], [10.21, 6.531, 3.509], [6.156, 3.824, 4.082], [2.859, 4.976, 2.786], [1.724, 8.199, 2.936], [0.781, 1.164, 10.145], [4.861, 9.423, 0.564], [9.444, 0.426, 1.088], [0.814, 3.852, 4.336], [6.595, 0.636, 0.223], [4.613, 8.075, 7.979], [1.708, 9.644, 0.714], [8.989, 4.077, 4.844], [10.216, 1.739, 3.637], [2.094, 8.011, 7.091], [6.53, 9.478, 9.532], [3.194, 7.481, 0.721], [8.176, 6.222, 5.902], [8.785, 10.214, 3.492], [1.059, 3.259, 0.619], [6.189, 10.936, 2.814], [6.698, 5.951, 8.357], [5.596, 6.144, 5.073], [3.069, 1.407, 10.751], [9.084, 10.912, 6.344], [10.648, 7.991, 5.418], [7.093, 8.356, 3.984], [8.796, 2.338, 10.713], [3.936, 2.185, 2.925], [0.619, 10.834, 7.274], [0.646, 10.536, 2.979], [5.105, 4.319, 9.378], [0.974, 6.033, 0.794], [3.201, 10.466, 2.791], [7.74, 5.492, 3.033], [3.465, 4.183, 4.958], [7.342, 9.111, 1.016], [5.878, 6.865, 0.286], [7.739, 2.475, 2.372], [5.328, 4.403, 1.828], [8.48, 7.581, 9.574], [9.916, 8.979, 7.873], [3.086, 10.598, 6.589], [9.738, 4.656, 10.226], [9.791, 6.471, 7.874], [4.565, 8.916, 5.16], [3.615, 5.008, 0.101], [5.842, 3.972, 6.801], [7.649, 3.589, 8.754], [8.878, 6.835, 1.173], [9.927, 4.454, 2.083], [9.455, 0.328, 8.976], [7.224, 4.397, 0.293]], "Si": [[4.53, 10.347, 5.9], [6.289, 10.043, 0.029], [2.106, 4.832, 4.231], [8.376, 3.833, 10.197], [9.2, 5.941, 2.424], [9.98, 7.745, 8.931], [4.739, 7.879, 1.084], [1.878, 9.691, 2.359], [9.998, 10.6, 7.637], [6.324, 4.414, 8.281], [1.887, 2.485, 10.425], [3.282, 7.229, 7.826]], "Y": [[8.714, 8.919, 5.458], [10.303, 5.773, 5.844]]}}, "structure_relaxed_by_dft": {"cubic_cell_side_angstrom": 10.923, "positions_angstrom": {"Al": [[7.949, 6.805, 7.614], [1.911, 8.063, 10.353], [7.618, 7.508, 0.15], [5.4, 4.96, 0.151], [7.315, 9.586, 2.772], [6.024, 9.087, 7.909], [6.929, 4.021, 2.332], [1.923, 9.683, 7.484], [9.936, 1.018, 10.399], [2.135, 10.868, 10.42], [10.912, 4.609, 0.564], [4.632, 4.982, 6.018], [10.043, 3.409, 3.627], [3.285, 4.9, 9.242], [2.58, 5.81, 1.238], [5.448, 7.717, 4.263], [10.024, 0.248, 2.768], [0.673, 7.515, 4.087], [4.603, 0.575, 3.086], [7.839, 1.399, 1.087], [4.432, 3.77, 3.229], [7.264, 5.141, 4.785]], "Ba": [[7.279, 1.557, 5.192], [1.839, 1.248, 4.815]], "O": [[7.355, 8.346, 7.09], [2.653, 6.694, 9.249], [4.678, 0.653, 4.859], [4.864, 7.541, 2.625], [3.625, 5.609, 7.355], [5.726, 10.513, 6.945], [0.231, 7.847, 9.953], [1.581, 6.178, 4.863], [2.191, 3.51, 9.172], [2.294, 9.571, 9.244], [10.169, 6.555, 3.523], [6.124, 3.836, 4.073], [2.857, 4.954, 2.776], [1.707, 8.218, 2.95], [0.757, 1.159, 10.126], [4.841, 9.4, 0.566], [9.405, 0.417, 1.095], [0.779, 3.849, 4.317], [6.563, 0.655, 0.197], [4.618, 8.052, 7.983], [1.739, 9.624, 0.697], [8.935, 4.07, 4.843], [10.158, 1.719, 3.658], [2.112, 7.99, 7.04], [6.518, 9.442, 9.517], [3.166, 7.459, 0.709], [8.169, 6.23, 5.887], [8.838, 10.108, 3.461], [1.061, 3.236, 0.639], [6.249, 0.024, 2.783], [6.691, 5.911, 8.322], [5.587, 6.132, 5.081], [3.065, 1.402, 10.687], [9.036, 10.842, 6.309], [10.654, 7.984, 5.451], [7.061, 8.329, 3.948], [8.756, 2.33, 10.726], [3.934, 2.171, 2.902], [0.606, 10.829, 7.228], [0.72, 10.609, 2.922], [5.089, 4.289, 9.357], [0.942, 5.998, 0.859], [3.276, 10.407, 2.763], [7.711, 5.506, 3.035], [3.441, 4.152, 4.948], [7.318, 9.093, 1.011], [5.849, 6.85, 0.275], [7.732, 2.504, 2.384], [5.306, 4.395, 1.815], [8.446, 7.537, 9.543], [9.924, 8.976, 7.922], [3.069, 10.58, 6.548], [9.733, 4.623, 10.194], [9.784, 6.462, 7.859], [4.565, 8.886, 5.155], [3.59, 4.995, 0.089], [5.83, 3.921, 6.78], [7.631, 3.551, 8.745], [8.847, 6.835, 1.166], [9.886, 4.452, 2.099], [9.411, 0.403, 8.912], [7.21, 4.414, 0.297]], "Si": [[4.523, 10.325, 5.881], [6.267, 10.029, 0.029], [2.09, 4.81, 4.214], [8.355, 3.817, 10.189], [9.176, 5.954, 2.426], [9.965, 7.716, 8.941], [4.71, 7.854, 1.082], [1.917, 9.69, 2.342], [9.961, 10.584, 7.605], [6.309, 4.375, 8.261], [1.871, 2.478, 10.391], [3.287, 7.212, 7.801]], "Y": [[8.694, 8.851, 5.42], [10.291, 5.739, 5.848]]}}, "run_times": ["melt and quench on the learned potential PET-MAD-S 1.6 (with VASP's single points, to correct its pressure), 6 runs (99 to 102 atoms): 4,195 to 5,971 s each on 4 vCPUs (AMD EPYC).", "r²SCAN+rVV10 relaxation in VASP, 6 runs (99 to 102 atoms): 371 to 1,051 s each on 16 vCPUs (AMD EPYC, Intel Xeon).", "r²SCAN response to a field in VASP, 4 runs (99 to 102 atoms): 888 to 1,588 s each on 16 vCPUs (AMD EPYC, Intel Xeon).", "r²SCAN+rVV10 force constants in VASP, 4 runs (99 to 102 atoms): 439 to 695 s each on 16 vCPUs (AMD EPYC, Intel Xeon).", "r²SCAN+rVV10 elastic constants in VASP, 6 runs (99 to 102 atoms): 582 to 1,337 s each on 16 vCPUs (AMD EPYC, Intel Xeon).", "HSE06 levels in VASP, 4 runs (99 to 102 atoms): 131 to 229 s each on 16 vCPUs (AMD EPYC, Intel Xeon).", "r²SCAN optical spectrum in VASP, 4 runs (99 to 102 atoms): 424 to 743 s each on 16 vCPUs (AMD EPYC, Intel Xeon)."]}